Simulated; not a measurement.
{"formula": "BaFeGe2", "space_group": "C2/m", "property": "magnetic moments under pressure", "method": {"name": "r²SCAN, from cells of slightly less and more volume with the shape and atoms relaxed, at 0 K", "program": "dft", "known_error": "In our tests of r²SCAN on three strongly magnetic metals, the net moment's fall with pressure was within 12% of the measured one in two of them, but three times too small in YFe₂, and in 29 crystals whose d ln m/d ln V was 1 or more, another meta-GGA found no magnetic order in half, and typically differed by a factor of two in the rest."}, "notes": ["The remaining notes are on the crystal's structure and ground state.", "r²SCAN puts the magnetic metals Cr, Fe and Co too low in energy beside many of their compounds, so one that has been made can seem unstable, most of all where that element is among its competing phases.", "r²SCAN can give a metal moments that are too large, or that the real one lacks, and can choose the wrong order."], "caution": "The crystal's structure or ground state is in some doubt; see the notes after the results.", "values": {"log_moment_slope_with_log_volume": 0.56, "hydrostatic_bulk_modulus_GPa": 57.2}, "structure": {"cell": {"a": 17.417, "b": 4.825, "c": 4.418, "beta": 90.43}, "sites": [["Ba", "4i", 0.1025, 0, 0.2448], ["Fe", "4i", 0.3119, 0, 0.2738], ["Ge", "4i", 0.2488, 0, 0.7695], ["Ge", "4i", 0.4564, 0, 0.2577]], "relaxed_in": "r²SCAN", "starting_structure": "a guess, made by putting other elements into a known structure and scaling its cell"}, "ground_state": {"method": "r²SCAN", "program": "dft", "energy_above_hull_meV_per_atom": 190, "magnetic_order": "antiferromagnetic"}, "notes_on_the_results": {"notes": ["With 2% less and more volume (steps of 0.02 in ln V), and the shape and atoms relaxed, in the same magnetic order, the pressure changes by +1.19 and −1.10 GPa, which is a bulk modulus of 57.2 GPa. Each 1% of volume changes a by 0.33%, b by 0.40% and c by 0.27%, and the angles too.", "The integral of the spin density's size, which is 0.85 μB per atom, changes by −1.14% when squeezed and by +1.09% when stretched, so d ln m/d ln V is 0.56.", "The remaining notes are on the crystal's structure and ground state.", "The crystal's relaxation began in space group Cmcm with 8 atoms in the primitive cell, and didn't keep that symmetry.", "Against the structure on which the magnetic orders were first compared, the lowest one's relaxation strains the crystal by up to 2.2% and shifts atoms by up to 0.12 Å."]}, "run_times": {"this_property": ["r²SCAN relaxation in a fixed cell, 7 runs (16 atoms, 240 k-points, spin-polarised): from 43 s (1 step) to 2.6 min (5 steps) on 16 vCPUs, summing to 12 min."]}}